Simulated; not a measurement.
{"formula": "LaPdIrO6", "space_group": "P-31c", "property": "refractive index and optical absorption", "method": {"name": "r²SCAN by independent particles, moved to HSE06's gap, without excitons, local fields, phonons or spin–orbit coupling", "program": "dft", "known_error": "In our test on PbTe, whose gap spin–orbit coupling nearly closes, this method falsely made it a solar cell of 28% efficiency."}, "notes": ["Spin–orbit coupling, which is left out, may change the gap and this spectrum.", "The onsets share the error of HSE06's gap. In our one test on a magnet of a 4d or 5d metal HSE06's gap was about 2 eV wider than the measured one, and in 44 magnetic insulators of 3d metals it missed by 0.7 eV on average.", "The remaining notes are on the crystal's structure and ground state.", "The ground state's two gaps alone don't show whether spin–orbit coupling has inverted the bands.", "With spin–orbit coupling a gap in r²SCAN is usually too narrow, unless the bands are inverted, so it needn't be nearer the real one than the gap without.", "The magnetic orders were compared without spin–orbit coupling, which is strong on Ir, and can change which is lowest.", "r²SCAN can choose the wrong magnetic order, or give one to a crystal that really has none."], "caution": "Some of these results are doubtful; see the notes after them.", "structure": {"cell": {"a": 5.227, "c": 10.296}, "sites": [["La", "2b", 0, 0, 0], ["Pd", "2c", "1/3", "2/3", 0.25], ["Ir", "2d", "2/3", "1/3", 0.25], ["O", "12i", 0.006, 0.3711, 0.6451]], "relaxed_in": "r²SCAN", "starting_structure": "a calculated one from the Alexandria database"}, "values": {"refractive_index_at_long_wavelengths": 2.72, "electronic_permittivity": 7.4, "refractive_index_at_589_nm": 2.9, "refractive_index_at_589_nm_by_polarisation": {"across c": 3.14, "along c": 2.47}, "birefringence_at_long_wavelengths": 0.336, "birefringence_at_589_nm": 0.665, "abbe_number": null, "onset_of_direct_absorption_at_1_per_μm_eV": 1.58, "onset_above_band_gap_eV": 0.08, "onset_of_direct_absorption_at_10_per_μm_eV": 1.6, "direct_absorption_at_589_nm_per_μm": 11, "efficiency_of_an_ideal_solar_cell_0.5_μm_thick_by_direct_absorption_percent": 22.0}, "ground_state": {"method": "r²SCAN", "program": "dft", "energy_above_hull_meV_per_atom": 19, "magnetic_order": "antiferromagnetic"}, "notes_on_the_results": {"notes": ["Spin–orbit coupling takes much of r²SCAN's gap, so this spectrum, which lacks it, may be far from the real one.", "Every transition is moved up by 1.12 eV, which makes the least direct gap 1.58 eV, as in HSE06. The band gap in HSE06 is 1.50 eV, and without phonons nothing is absorbed between the two.", "The transition across r²SCAN's least direct gap, at L, is weak: its Kane energy 2|p|²/m is 0.03 eV, as a mean over polarisations (0.05 across c and 0.00 along c). That is summed over the 2 transitions within about 0.03 eV of the lowest. No transition at that point up to 3.0 eV higher has a mean Kane energy of 1 eV. But absorption is strong just above that gap, so the transition across the least direct gap doesn't describe the edge.", "The polarisations' onsets lie close together: their spread, from where one reaches 1 per μm to where all do, is 0.03 eV.", "Up to 9 eV, the mean ε₂, smoothed, has 6 peaks, of which the lowest in energy and the most prominent are 3.5 at 1.7 eV, 11 at 2.9 eV, 7.5 at 5.4 eV and 7.3 at 7.6 eV.", "Light of 589 nm lies above the direct gap, so the index there is the real part of a complex one, which we haven't tested and which can change fast with the wavelength. The mean index rises by 0.1779 from 656 to 486 nm, for an Abbe number of 10.7, which doesn't count, since the crystal absorbs at or near those wavelengths.", "Sunlight (AM1.5G) offers 29.0 mA/cm² above the band gap of 1.50 eV, of which a film 500 nm thick on a mirror, with no reflection at its front, absorbs 20.1 by direct transitions. With only the radiative loss of a perfect absorber with that gap, a film's efficiency would be 22.0%. That is as uncertain as the absorption near the edge.", "The shift exceeds the gap that it corrects, so the strength of the absorption near the edge is uncertain. Where that absorption is strong, the index is uncertain too, even at long wavelengths. In a magnet one shift for all transitions is crude, and those within an ion's own shell, which colour many such crystals, are missing. If p, d or f levels of Ir form a band edge, spin–orbit coupling mixes them, which can brighten a weak or forbidden transition, though not one that parity forbids. r²SCAN misplaces the f levels of La, so the transitions from or to them are unreliable.", "HSE06 can hold up moments and open a false gap in a compound of a 4d or 5d metal that is really a metal, as many ruthenates and molybdates are.", "The remaining notes are on the crystal's structure and ground state.", "Without a U, the gap in r²SCAN of a compound with moments on an open d shell can be several times too narrow."]}, "run_times": {"this_property": ["HSE06 single point (18 atoms, 32 k-points, spin-polarised): 41 s on 16 vCPUs (AMD EPYC).", "r²SCAN single point with independent-particle optics, 2 runs (18 atoms, 196 k-points, spin-polarised): 41 s (1 k-point for the optics, 66 empty bands) and 11 min (98 empty bands) on 16 vCPUs (AMD EPYC).", "Together these used 3.3 vCPU-hours."]}}